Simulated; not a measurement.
{"molecule": "BH2F", "what": "The cross section and rate for the ionisation of fluoroborane by electrons, with its polarisability, in the gas", "formula": "H2BF", "about": "Each species is calculated as one molecule in vacuum, in its lowest form found. Molecules are chosen to fill series, and some have never been made.", "series": ["The ions of MH2F, in the gas", "The ions of BFX2, in the gas", "The ions of BH2X, in the gas", "The ions of BHₙF, in the gas", "The ions of BH₃₋ₙFₙ, in the gas"], "method": {"structure": "The lowest form found of the neutral, a singlet, from starts that the learned potential OrbMol-v2 proposed. It was relaxed in ωB97X-D3(BJ), in PySCF.", "cross_section": "The binary-encounter-Bethe (BEB) model of Kim and Rudd (Phys. Rev. A 50, 3954), a formula with no fitted constant, on the binding and kinetic energies of Hartree–Fock orbitals from PySCF 2.15.1. Those are in def2-TZVP. The level with the largest share (98%) of the orbital that ωB97X-D3(BJ)'s ion lacks is moved to ωB97M-V's vertical ionisation energy, as is any that lies above that, and the others keep Hartree–Fock's energies, which are often too deep. The rates depend strongly on those levels, so they're rougher than the peak. It's the total over all the ions that a collision gives, but leaves out excitation followed by autoionisation. Orbitals of like energies are listed together.", "on_G₀W₀'s_levels": "The same sum, on ωB97X-D3(BJ)'s orbitals in that basis, with their binding energies from PySCF's G₀W₀ (density-fitted, by analytic continuation), and with no level moved. Each estimates a band of the photoelectron spectrum, without spin–orbit coupling, though beyond about 20 eV a real band often breaks up into satellites. Levels that DFT puts deeper than 40 eV only keep DFT's energies, and are marked so. A level's make-up is Löwdin's, in the free atoms' orbitals.", "dipole_and_polarisability": "ωB97M-V without its VV10 term, in PySCF, with all electrons in x2c-TZVPPall and diffuse functions. The polarisability is the electronic part alone, from the dipole in small static fields."}, "checks_against_measurements": ["On 13 measured peak cross sections of main-group molecules (etchants, CO2 and halides of Si, Ga, Ge and Sn), BEB on Hartree–Fock's levels is off by a mean of 1.54 Å² (20.6%), and it misses the limits that were set beforehand (20% in values, 50% in their differences, and 85% of those with the right sign). Its mean signed error is -9.8%, and its largest is 3.71 Å². Its differences between related molecules are 38% off, and 10 of the 11 that are clearly not zero have the right sign. On those 13, BEB on G₀W₀'s levels is off by 22.7%, and misses the limits too. On 7 more (alcohols, oxides of nitrogen and C2H2), which are too few to judge, the two are off by 12.5% and 20.6%, or 16.1% and 19.5% with a rough value for SiMe4.", "The rates, and the cross sections away from the peak, aren't checked.", "On 240 measured photoelectron bands up to 20 eV, of 50 small closed-shell molecules with no metal (matched in order), G₀W₀ is off by a mean of 0.24 eV (1.6%) and at most 1.0 eV, which passes the limit of 3% that was set beforehand. On 58 measured first bands of closed shells, many with heavy atoms, G₀W₀ is off by a mean of 0.15 eV (1.3%) and at most 0.5 eV, which passes the limit of 3% that was set beforehand. Radicals' aren't checked.", "On 16 measured polarisabilities (of hydrides, halides, three metallocenes and OsO4), ωB97M-V is off by a mean of 0.31 Å³ (3.6%), which passes the limit of 6% that was set beforehand, as do its trends. It had no case like this one, so this counts as unchecked."], "vertical_ionisation_energy_eV": {"ωB97M-V": 12.56, "PBE0-D3(BJ)": 12.43, "r²SCAN-D4": 12.24, "B2GP-PLYP-D3(BJ)": 12.62, "CCSD(T)": 12.8}, "Hartree–Fock_orbitals_[binding_eV,kinetic_eV,electrons]": [[13.3, 33.0, 2, "moved to the ionisation energy"], [17.1, 33.4, 2], [18.3, 79.4, 2], [19.2, 73.1, 2], [21.5, 72.4, 2], [44.0, 103.3, 2], [208.6, 296.8, 2], [715.8, 1013.3, 2]], "BEB_cross_section_Å²": {"15 eV": 0.185, "20 eV": 0.673, "30 eV": 1.82, "50 eV": 2.9, "70 eV": 3.26, "100 eV": 3.34, "200 eV": 2.86, "500 eV": 1.79, "1000 eV": 1.11}, "its_peak": {"eV": 92, "Å²": 3.35}, "BEB_rate_coefficient_for_Maxwellian_electrons_m³_per_s": {"kT = 2 eV": {"value": 2.4e-17, "with_the_methods'_highest_and_lowest_ionisation_energies": [2.1e-17, 2.8e-17]}, "kT = 3 eV": {"value": 2.8e-16, "with_the_methods'_highest_and_lowest_ionisation_energies": [2.6e-16, 3.2e-16]}, "kT = 5 eV": {"value": 2.5e-15, "with_the_methods'_highest_and_lowest_ionisation_energies": [2.4e-15, 2.7e-15]}, "kT = 10 eV": {"value": 1.7e-14, "with_the_methods'_highest_and_lowest_ionisation_energies": [1.7e-14, 1.8e-14]}}, "on_G₀W₀'s_levels": {"G₀W₀_levels_[binding_eV,kinetic_eV,electrons,make-up]": [[12.9, 40.9, 2, "46% H 1s, 26% F 2p"], [16.4, 38.5, 2, "39% H 1s, 24% F 2p"], [16.7, 79.3, 2, "90% F 2p"], [17.3, 66.1, 2, "71% F 2p"], [19.9, 70.2, 2, "65% F 2p"], [38.2, 103.9, 2, "82% F 2s"], [188.1, 296.2, 2, "99% B 1s", "DFT's"], [674.2, 1012.8, 2, "100% F 1s", "DFT's"]], "BEB_cross_section_Å²": {"15 eV": 0.134, "20 eV": 0.696, "30 eV": 1.92, "50 eV": 3.06, "70 eV": 3.46, "100 eV": 3.55, "200 eV": 3.04, "500 eV": 1.91, "1000 eV": 1.19}, "its_peak": {"eV": 93, "Å²": 3.55}, "BEB_rate_coefficient_for_Maxwellian_electrons_m³_per_s": {"kT = 2 eV": 2e-17, "kT = 3 eV": 2.6e-16, "kT = 5 eV": 2.5e-15, "kT = 10 eV": 1.8e-14}, "agreement": "Its first level, at 12.88 eV, is 3% above ωB97M-V's vertical ionisation energy. Its peak is 6% above that on Hartree–Fock's levels, and its rate at kT = 3 eV is 7% below theirs."}, "in_ωB97M-V": {"dipole_moment_D": 0.77, "mean_polarisability_Å³": 2.53}, "atoms_in_ωB97X-D3(BJ)_Å": "B 0.000 0.000 0.000; H 0.314 -0.761 -0.870; H -0.028 1.191 -0.118; F -0.339 -0.512 1.174", "run_times": ["ωB97X-D3(BJ) relaxations of a neutral species, with its vibrations, and its single points in four functionals and with spin–orbit coupling, and its ions at that structure, its Hartree–Fock orbitals and its dipole in small fields, in PySCF (4 atoms): 44 s on 4 vCPUs (AMD EPYC).", "ωB97X-D3(BJ) single points of a neutral and its cation, with the neutral's Hartree–Fock orbitals and G0W0 levels, in PySCF (4 atoms): 10 s on 4 vCPUs (AMD EPYC)."]}